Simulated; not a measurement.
{"formula": "Ba2PuSbO6", "space_group": "I4/m", "property": "refractive index and optical absorption", "method": {"name": "r²SCAN by independent particles, moved to HSE06's gap, without excitons, local fields, phonons or spin–orbit coupling", "program": "dft", "known_error": "We have no test on magnets, and in our tests on 54 other crystals with direct gaps over 1.2 eV, it missed the refractive index measured below the gap by 3% on average."}, "notes": ["Spin–orbit coupling, which is left out, splits a partly filled f shell, and may change the gap and this spectrum markedly.", "The onsets share the error of HSE06's gap. We have no test on such magnets, and in our tests on four magnetic dioxides of actinides HSE06 missed the measured gap by 0.3 eV on average.", "Coordinates of k are in the reciprocal axes of the conventional cell.", "The remaining notes are on the crystal's structure and ground state.", "A partly filled 5f shell has several states in r²SCAN, and a calculation can end in one that is up to 0.1 eV per atom above the lowest, with another gap and another ranking of the magnetic orders. An order of the 5f electrons can distort a crystal far more here than it really does: in our tests it strained a cubic one by 3.5%.", "r²SCAN puts the filled 5f levels of plutonium too high and the empty ones too low, so the real gap may be much wider than r²SCAN's, as it was by 1.5 to 2 eV in our tests of three dioxides.", "With spin–orbit coupling a gap in r²SCAN is usually too narrow, so it needn't be nearer the real one than the gap without.", "r²SCAN can choose the wrong magnetic order, or give one to a crystal that really has none."], "caution": "Some of these results are doubtful; see the notes after them.", "structure": {"cell": {"a": 6.036, "c": 8.636}, "sites": [["Ba", "4d", 0, 0.5, 0.25], ["Pu", "2a", 0, 0, 0], ["Sb", "2b", 0, 0, 0.5], ["O", "4e", 0, 0, 0.2684], ["O", "8h", 0.2319, 0.3048, 0]], "relaxed_in": "r²SCAN", "starting_structure": "a calculated one from the Open Quantum Materials Database"}, "values": {"refractive_index_at_long_wavelengths": 2.02, "electronic_permittivity": 4.08, "refractive_index_at_589_nm": 2.1, "refractive_index_at_589_nm_by_polarisation": {"across c": 2.06, "along c": 2.19}, "birefringence_at_long_wavelengths": 0.079, "birefringence_at_589_nm": 0.131, "abbe_number": null, "onset_of_direct_absorption_at_1_per_μm_eV": 2.78, "onset_above_band_gap_eV": 0.1, "onset_of_direct_absorption_at_10_per_μm_eV": 2.92, "direct_absorption_at_589_nm_per_μm": 0, "efficiency_of_an_ideal_solar_cell_0.5_μm_thick_by_direct_absorption_percent": 7.3}, "ground_state": {"method": "r²SCAN", "program": "dft", "energy_above_hull_meV_per_atom": 19, "magnetic_order": "ferromagnetic", "kind_of_order_is_decided_in_this_method": false}, "notes_on_the_results": {"notes": ["Every transition is moved up by 1.61 eV, which makes the least direct gap 2.68 eV, as in HSE06. That is also its band gap.", "The transition across r²SCAN's least direct gap, at a point near k = (0.39, 0.08, 0), is forbidden or nearly so: its Kane energy 2|p|²/m is under 0.01 eV. No transition at that point up to 3.0 eV higher has a mean Kane energy of 1 eV.", "The polarisations' onsets lie close together: their spread, from where one reaches 1 per μm to where all do, is 0.04 eV.", "Up to 10 eV, the mean ε₂, smoothed by 0.1 eV, has peaks of 1.8 at 3.0 eV, 1.3 at 5.2 eV and 6.3 at 9.2 eV.", "The mean index rises by 0.1058 from 656 to 486 nm, for an Abbe number of 10.4, which doesn't count, since the crystal absorbs at or near those wavelengths.", "Sunlight (AM1.5G) offers 4.2 mA/cm² above the band gap of 2.68 eV, of which a film 500 nm thick on a mirror, with no reflection at its front, absorbs 3.4. With only the radiative loss of a perfect absorber with that gap, a film's efficiency would be 7.3%. That is as uncertain as the absorption near the edge.", "The shift exceeds the gap that it corrects, so the strength of the absorption near the edge is uncertain. Where that absorption is strong, the index is uncertain too, even at long wavelengths. In a magnet one shift for all transitions is crude, and those within an ion's own shell, which colour many such crystals, are missing. With Pu, spin–orbit coupling could lower the edge by anything from almost nothing to about 1.2 eV, and no value from this spectrum is corrected for that. If p, d or f levels of Pu and Sb form a band edge, spin–orbit coupling mixes them, which can brighten a weak or forbidden transition, though not one that parity forbids. r²SCAN misplaces the f levels of Pu, so the transitions from or to them are unreliable.", "The remaining notes are on the crystal's structure and ground state.", "The crystal's relaxation began in space group C2/m with 10 atoms in the primitive cell, and ended within 0.03 Å of the higher symmetry of space group I4/m.", "The ground state's moments on plutonium are the spins alone, without the orbital moments that spin–orbit coupling brings. The real moments on plutonium, and their order, may be quite different, or they may vanish.", "The magnetic order is undecided, since an order that lay near or below parallel spins in rougher runs has no final run on this structure."]}, "run_times": {"this_property": ["HSE06 single point with band energies, 2 runs (10 atoms, 48 k-points, bands at 6 k-points, spin-polarised): 1.9 to 4.9 min each on 16 vCPUs.", "PBEsol+U single point, 2 runs (10 atoms, 3×3×3 k-mesh, spin-polarised): 11 to 16 s each on 4 vCPUs (Intel Xeon).", "PBEsol+U search for the lowest filling of the orbitals (10 atoms, 3×3×3 k-mesh, spin-polarised, light settings): 32 s on 4 vCPUs (Intel Xeon).", "r²SCAN single point with independent-particle optics, 2 runs (10 atoms, 6×6×6 k-mesh, spin-polarised): 34 s (1 k-point for the optics, 36 empty bands) and 6.4 min (55 empty bands, k·p interpolation between the k-points) on 16 vCPUs (Intel Xeon).", "Together these used 3.7 vCPU-hours."]}}